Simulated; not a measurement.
{"formula": "BaZn2(AsO4)2", "space_group": "R-3", "property": "orbital make-up of the electronic states", "method": {"name": "r²SCAN, with Löwdin's projections of the states", "program": "our DFT code", "known_error": "In our tests on 61 crystals, our DFT code and VASP agreed within 0.05 eV on a centre and 1 point on a share nine times in ten, but another choice of orbitals often changes a share by 10 to 60% of itself, and typically moves a centre by 0.1 eV, or by 0.3 for an early metal's d and 0.7 for a metal's p."}, "notes": ["Our DFT code projects the states on free atoms' orbitals, made orthogonal by Löwdin's method, and our own script averages over energy, so counts and shares are approximate.", "A shell's centre is the mean energy of the middle 80% of its filled states, over all its element's atoms, and its marks are the means around their 10% and 90% points. Its count includes its share of the bonds, so a formally empty shell has one too.", "What a shell has below the lowest energy that is counted, as in the 2s bands of N, O and F, is left out, so its count can be short.", "In our tests against measurement (in arXiv:1505.05245 and arXiv:2007.11150), r²SCAN put the d states of Zn and Cd 1.6 to 3.2 eV too high.", "Energies are from the valence-band top, and states are counted down to −12 eV, or −17 for Ba 5p, Zn 3d and As 4s. A shell may have gaps between its marks, so its centre is a mean and needn't be a level. Weight in a distant band can pull a mark far out, and the centre too.", "The shares of the highest filled and the lowest empty state are means over any states that are degenerate with them. Those within 0.3 eV can differ, since a flatter band nearby can outweigh that state.", "The empty d shell of Ba is projected on for the shares, and not for the counts.", "The d shell of Ba is wide enough to take in part of the neighbours' states, so its weight in the filled states can be too high.", "These states are calculated without spin–orbit coupling, which would split Ba 5p.", "The remaining notes are on the crystal's structure and ground state.", "The gap in r²SCAN is typically 20 to 30% too narrow, by our tests."], "caution": "Some of these results are doubtful; see the notes after them.", "values": {"filled_shells": {"Ba 5p": {"electrons_per_atom": 6.0, "centre_eV": -10.4, "lower_mark_eV": -10.5, "upper_mark_eV": -10.1}, "Zn 3d": {"electrons_per_atom": 9.9, "centre_eV": -3.98, "lower_mark_eV": -5.2, "upper_mark_eV": -1.8}, "As 4s": {"electrons_per_atom": 0.5, "centre_eV": -8.5, "lower_mark_eV": -8.9, "upper_mark_eV": -5.8}, "As 4p": {"electrons_per_atom": 1.2, "centre_eV": -4.62, "lower_mark_eV": -6.2, "upper_mark_eV": -2.1}, "O 2p": {"electrons_per_atom": 5.1, "centre_eV": -2.45, "lower_mark_eV": -6.2, "upper_mark_eV": -0.4}}, "shares_within_0.3_eV_of_the_valence_band_top_percent": {"O 2p": 86, "Zn 3d": 11, "Ba 5d": 1, "the rest": 2}, "shares_within_0.3_eV_of_the_conduction_band_bottom_percent": {"O 2p": 18, "As 4s": 15, "As 4p": 1, "Ba 5d": 1, "the rest": 65}, "shares_of_the_highest_filled_state_percent": {"O 2p": 82, "Zn 3d": 17, "the rest": 1}, "shares_of_the_lowest_empty_state_percent": {"O 2p": 15, "As 4s": 14, "Ba 5d": 1, "As 4p": 1, "the rest": 69}}, "structure": {"cell": {"a": 5.017, "c": 23.464}, "sites": [["Ba", "3a", 0, 0, 0], ["Zn", "6c", 0, 0, 0.1715], ["As", "6c", 0, 0, 0.4252], ["O", "6c", 0, 0, 0.3544], ["O", "18f", -0.0034, 0.3466, 0.7815]], "relaxed_in": "r²SCAN", "starting_structure": "a calculated one from the Open Quantum Materials Database"}, "ground_state": {"method": "r²SCAN", "program": "our DFT code", "energy_above_hull_meV_per_atom": 13, "magnetic_order": "none"}, "notes_on_the_results": {"notes": ["The highest energy at which Ba 5p holds most of the states is −10.27 eV, and the next band begins 1.15 eV above that.", "The rest of the states lies in shells that aren't named, such as most elements' outer s, or in no orbital, as between the atoms. At the conduction-band bottom it is so large that the named shells are a poor description. Most metals' empty p shells aren't projected on, so their neighbours' counts and shares take in part of that weight.", "The remaining notes are on the crystal's structure and ground state.", "The crystal lies 13 meV per atom above another structure of this formula, a measured one (COD 9004481) in space group P2_1/c."]}, "run_times": {"this_property": ["Our DFT code, r²SCAN single point with density of states, 2 runs (13 atoms, 6×6×6 k-mesh, 13×13×13 k-mesh for the density of states): 20 to 28 s each on 16 vCPUs (AMD EPYC).", "Of these, the runs added for the analysis of the shells (methods run: r²SCAN) used 7.5 vCPU-minutes.", "Of these, the runs added for the analysis of the band edges (methods run: r²SCAN) used 5.3 vCPU-minutes.", "A calculation may also rest on runs that weren't added for it."]}}